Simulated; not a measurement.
{"formula": "Na3FeRh2O6", "space_group": "C2/m", "property": "band gap", "method": {"name": "HSE06, without phonons or spin–orbit coupling", "program": "dft", "known_error": "In our tests on 44 magnetic insulators of 3d metals, HSE06 missed the measured gap, mostly an edge of absorption, by 0.7 eV on average, and was usually too wide."}, "notes": ["Whether the gap is direct is judged in the zone of the magnetic cell, which is twice as large as the crystal's primitive cell and folds its bands.", "Excitations within a partly filled d shell can absorb light far below this gap.", "The remaining notes are on the crystal's structure and ground state.", "r²SCAN+U can choose the wrong magnetic order, or give one to a crystal that really has none."], "structure": {"cell": {"a": 5.324, "b": 9.221, "c": 5.515, "beta": 108.75}, "sites": [["Na", "2a", 0, 0, 0], ["Na", "4g", 0, 0.3305, 0], ["Fe", "2d", 0, 0.5, 0.5], ["Rh", "4h", 0, 0.1666, 0.5], ["O", "4i", 0.2362, 0, 0.7037], ["O", "8j", 0.2334, 0.3342, 0.7029]], "relaxed_in": "r²SCAN+U (U = 2.5 eV on Fe)", "starting_structure": "a calculated one from the Alexandria database"}, "values": {"band_gap_eV": 2.91, "gap_type": "indirect", "least_direct_gap_eV": 3.01, "sizes_of_the_largest_moments_within_atomic_spheres_μB": {"Fe": 4.06, "O": 0.11}}, "ground_state": {"method": "r²SCAN+U", "program": "dft", "energy_above_hull_meV_per_atom": 0, "band_gap_eV": 1.65, "magnetic_order": "antiferromagnetic"}, "run_times": {"this_property": ["HSE06 single point with band energies (24 atoms, 30 k-points, bands at 8 k-points, spin-polarised): 88 s on 16 vCPUs (Intel Xeon)."]}}